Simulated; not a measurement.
{"series": "dissociative adsorption, as the site's atoms change (reaction: SnH₄(g) → SnH₃* + H*; crystal: Si; face: (001)-2×1; cover of the other sites: H; site: the two atoms of one dimer)", "what_changes": "the site's atoms", "about": "These values are gathered from the members' own records, and the series may have further members that aren't given here. A pair of members is compared in the methods that have both. The methods disagree on it if two put it in opposite orders, each by more than any stated margin, and it's otherwise too close to tell if one is within that margin. Signs are counted likewise. A percentage is null where the mean size is within the margin. Agreement between methods doesn't show that they're right.", "quantities": [{"quantity": "the barrier from the lowest earlier minimum on the surface to the saddle, in eV", "methods_and_checks": ["Plane-wave PAW DFT on slabs in the DFT code, with no zero-point terms. A learned potential proposed the structures, r²SCAN+rVV10 converged them, and any other method is a single point on those. This sort of step missed our check against measurements. Against 3 measured activation energies of hydrides' and HCl's sticking on Si(001) and Ge(001), with zero-point terms added and the lowest of our mechanisms for each, r²SCAN+rVV10 was off by 0.33 eV on average (98% of their mean size), and too low in each. On the same structures the error was 0.26 eV (77%) in HSE06-D3(BJ), 0.21 eV (62%) in rev-vdW-DF2, 0.19 eV (57%) in RPBE. An apparent activation energy of sticking is only a rough measure of the saddle's energy from the gas. RPBE has no dispersion term, so can put a state that dispersion binds, as it does a large adsorbed molecule, far too high. The methods' agreement is therefore also counted without it. A value “on a cluster” is a hybrid's on the slab, corrected to the named method on a cluster that is cut from it, and so isn't independent of that hybrid's."], "members": [{"member": "at the two atoms of one dimer (bare Ge and bare Ge)", "r²SCAN+rVV10": 0.12, "CCSD(T) on a cluster": 0.18, "HSE06-D3(BJ)": 0.14, "rev-vdW-DF2": 0.19, "RPBE": 0.21, "ωB97M-V": 0.22}, {"member": "at the two atoms of one dimer (bare Si and bare Ge)", "r²SCAN+rVV10": 0.05, "CCSD(T) on a cluster": 0.13, "HSE06-D3(BJ)": 0.11, "rev-vdW-DF2": 0.1, "RPBE": 0.06, "ωB97M-V": 0.14}, {"member": "at the two atoms of one dimer (bare Si and bare Si)", "note": "Its own record lists a doubt.", "r²SCAN+rVV10": 0.0, "CCSD(T) on a cluster": 0.02, "HSE06-D3(BJ)": 0.0, "rev-vdW-DF2": 0.02, "RPBE": 0.02, "ωB97M-V on a cluster": 0.02}], "agreement": {"margin": 0.03, "all methods but CCSD(T) on a cluster and RPBE and ωB97M-V on a cluster": {"on_each_member's_sign": {"agree": 2, "disagree": 0, "too_close_to_tell": 1}, "on_each_pair's_order": {"agree": 2, "disagree": 0, "too_close_to_tell": 1}}, "all methods": {"on_each_member's_sign": {"agree": 2, "disagree": 0, "too_close_to_tell": 1}, "on_each_pair's_order": {"agree": 2, "disagree": 0, "too_close_to_tell": 1}}, "HSE06-D3(BJ) against r²SCAN+rVV10": {"on_each_member's_sign": {"agree": 2, "disagree": 0, "too_close_to_tell": 1}, "on_each_pair's_order": {"agree": 2, "disagree": 0, "too_close_to_tell": 1}, "mean_difference": 0.0267, "mean_absolute_difference_as_percent_of_the_mean_size": 47.1, "mean_absolute_difference_in_changes_between_members_as_percent_of_their_mean_size": 50.0}, "rev-vdW-DF2 against r²SCAN+rVV10": {"on_each_member's_sign": {"agree": 2, "disagree": 0, "too_close_to_tell": 1}, "on_each_pair's_order": {"agree": 3, "disagree": 0}, "mean_difference": 0.0467, "mean_absolute_difference_as_percent_of_the_mean_size": 82.4, "mean_absolute_difference_in_changes_between_members_as_percent_of_their_mean_size": 41.7}, "ωB97M-V against r²SCAN+rVV10": {"on_each_member's_sign": {"agree": 2, "disagree": 0}, "on_each_pair's_order": {"agree": 1, "disagree": 0}, "mean_difference": 0.095, "mean_absolute_difference_as_percent_of_the_mean_size": 111.8, "mean_absolute_difference_in_changes_between_members_as_percent_of_their_mean_size": 14.3}, "CCSD(T) on a cluster against r²SCAN+rVV10": {"on_each_member's_sign": {"agree": 2, "disagree": 0, "too_close_to_tell": 1}, "on_each_pair's_order": {"agree": 3, "disagree": 0}, "mean_difference": 0.0533, "mean_absolute_difference_as_percent_of_the_mean_size": 94.1, "mean_absolute_difference_in_changes_between_members_as_percent_of_their_mean_size": 50.0}, "RPBE against r²SCAN+rVV10": {"on_each_member's_sign": {"agree": 2, "disagree": 0, "too_close_to_tell": 1}, "on_each_pair's_order": {"agree": 3, "disagree": 0}, "mean_difference": 0.04, "mean_absolute_difference_as_percent_of_the_mean_size": 70.6, "mean_absolute_difference_in_changes_between_members_as_percent_of_their_mean_size": 66.7}}}, {"quantity": "the largest rise on the whole way from the reactants to the products, any desorption included, in eV", "methods_and_checks": ["Plane-wave PAW DFT on slabs in the DFT code, with no zero-point terms. A learned potential proposed the structures, r²SCAN+rVV10 converged them, and any other method is a single point on those. This sort of step missed our check against measurements. Against 3 measured activation energies of hydrides' and HCl's sticking on Si(001) and Ge(001), with zero-point terms added and the lowest of our mechanisms for each, r²SCAN+rVV10 was off by 0.33 eV on average (98% of their mean size), and too low in each. On the same structures the error was 0.26 eV (77%) in HSE06-D3(BJ), 0.21 eV (62%) in rev-vdW-DF2, 0.19 eV (57%) in RPBE. An apparent activation energy of sticking is only a rough measure of the saddle's energy from the gas. RPBE has no dispersion term, so can put a state that dispersion binds, as it does a large adsorbed molecule, far too high. The methods' agreement is therefore also counted without it. A value “on a cluster” is a hybrid's on the slab, corrected to the named method on a cluster that is cut from it, and so isn't independent of that hybrid's."], "members": [{"member": "at the two atoms of one dimer (bare Ge and bare Ge)", "r²SCAN+rVV10": 0.12, "CCSD(T) on a cluster": 0.18, "HSE06-D3(BJ)": 0.14, "rev-vdW-DF2": 0.19, "RPBE": 0.21, "ωB97M-V": 0.22}, {"member": "at the two atoms of one dimer (bare Si and bare Ge)", "r²SCAN+rVV10": 0.05, "CCSD(T) on a cluster": 0.13, "HSE06-D3(BJ)": 0.11, "rev-vdW-DF2": 0.1, "RPBE": 0.06, "ωB97M-V": 0.14}, {"member": "at the two atoms of one dimer (bare Si and bare Si)", "note": "Its own record lists a doubt.", "r²SCAN+rVV10": 0.0, "CCSD(T) on a cluster": 0.02, "HSE06-D3(BJ)": 0.0, "rev-vdW-DF2": 0.02, "RPBE": 0.02, "ωB97M-V on a cluster": 0.02}], "agreement": {"margin": 0.03, "all methods but CCSD(T) on a cluster and RPBE and ωB97M-V on a cluster": {"on_each_member's_sign": {"agree": 2, "disagree": 0, "too_close_to_tell": 1}, "on_each_pair's_order": {"agree": 2, "disagree": 0, "too_close_to_tell": 1}}, "all methods": {"on_each_member's_sign": {"agree": 2, "disagree": 0, "too_close_to_tell": 1}, "on_each_pair's_order": {"agree": 2, "disagree": 0, "too_close_to_tell": 1}}, "HSE06-D3(BJ) against r²SCAN+rVV10": {"on_each_member's_sign": {"agree": 2, "disagree": 0, "too_close_to_tell": 1}, "on_each_pair's_order": {"agree": 2, "disagree": 0, "too_close_to_tell": 1}, "mean_difference": 0.0267, "mean_absolute_difference_as_percent_of_the_mean_size": 47.1, "mean_absolute_difference_in_changes_between_members_as_percent_of_their_mean_size": 50.0}, "rev-vdW-DF2 against r²SCAN+rVV10": {"on_each_member's_sign": {"agree": 2, "disagree": 0, "too_close_to_tell": 1}, "on_each_pair's_order": {"agree": 3, "disagree": 0}, "mean_difference": 0.0467, "mean_absolute_difference_as_percent_of_the_mean_size": 82.4, "mean_absolute_difference_in_changes_between_members_as_percent_of_their_mean_size": 41.7}, "ωB97M-V against r²SCAN+rVV10": {"on_each_member's_sign": {"agree": 2, "disagree": 0}, "on_each_pair's_order": {"agree": 1, "disagree": 0}, "mean_difference": 0.095, "mean_absolute_difference_as_percent_of_the_mean_size": 111.8, "mean_absolute_difference_in_changes_between_members_as_percent_of_their_mean_size": 14.3}, "CCSD(T) on a cluster against r²SCAN+rVV10": {"on_each_member's_sign": {"agree": 2, "disagree": 0, "too_close_to_tell": 1}, "on_each_pair's_order": {"agree": 3, "disagree": 0}, "mean_difference": 0.0533, "mean_absolute_difference_as_percent_of_the_mean_size": 94.1, "mean_absolute_difference_in_changes_between_members_as_percent_of_their_mean_size": 50.0}, "RPBE against r²SCAN+rVV10": {"on_each_member's_sign": {"agree": 2, "disagree": 0, "too_close_to_tell": 1}, "on_each_pair's_order": {"agree": 3, "disagree": 0}, "mean_difference": 0.04, "mean_absolute_difference_as_percent_of_the_mean_size": 70.6, "mean_absolute_difference_in_changes_between_members_as_percent_of_their_mean_size": 66.7}}}, {"quantity": "the saddle's energy from the gas, in eV", "methods_and_checks": ["Plane-wave PAW DFT on slabs in the DFT code, with no zero-point terms. A learned potential proposed the structures, r²SCAN+rVV10 converged them, and any other method is a single point on those. This sort of step missed our check against measurements. Against 3 measured activation energies of hydrides' and HCl's sticking on Si(001) and Ge(001), with zero-point terms added and the lowest of our mechanisms for each, r²SCAN+rVV10 was off by 0.33 eV on average (98% of their mean size), and too low in each. On the same structures the error was 0.26 eV (77%) in HSE06-D3(BJ), 0.21 eV (62%) in rev-vdW-DF2, 0.19 eV (57%) in RPBE. An apparent activation energy of sticking is only a rough measure of the saddle's energy from the gas. RPBE has no dispersion term, so can put a state that dispersion binds, as it does a large adsorbed molecule, far too high. The methods' agreement is therefore also counted without it. A value “on a cluster” is a hybrid's on the slab, corrected to the named method on a cluster that is cut from it, and so isn't independent of that hybrid's."], "members": [{"member": "at the two atoms of one dimer (bare Ge and bare Ge)", "r²SCAN+rVV10": -0.39, "CCSD(T) on a cluster": -0.32, "HSE06-D3(BJ)": -0.47, "rev-vdW-DF2": -0.23, "RPBE": 0.18, "ωB97M-V": -0.32}, {"member": "at the two atoms of one dimer (bare Si and bare Ge)", "r²SCAN+rVV10": -0.6, "CCSD(T) on a cluster": -0.55, "HSE06-D3(BJ)": -0.7, "rev-vdW-DF2": -0.48, "RPBE": -0.07, "ωB97M-V": -0.59}, {"member": "at the two atoms of one dimer (bare Si and bare Si)", "note": "Its own record lists a doubt.", "r²SCAN+rVV10": -0.55, "CCSD(T) on a cluster": -0.5, "HSE06-D3(BJ)": -0.68, "rev-vdW-DF2": -0.46, "RPBE": -0.08, "ωB97M-V on a cluster": -0.58}], "agreement": {"margin": 0.03, "all methods but CCSD(T) on a cluster and RPBE and ωB97M-V on a cluster": {"on_each_member's_sign": {"agree": 3, "disagree": 0}, "on_each_pair's_order": {"agree": 2, "disagree": 0, "too_close_to_tell": 1}}, "all methods": {"on_each_member's_sign": {"agree": 2, "disagree": 1}, "on_each_pair's_order": {"agree": 2, "disagree": 0, "too_close_to_tell": 1}}, "HSE06-D3(BJ) against r²SCAN+rVV10": {"on_each_member's_sign": {"agree": 3, "disagree": 0}, "on_each_pair's_order": {"agree": 2, "disagree": 0, "too_close_to_tell": 1}, "mean_difference": -0.103, "mean_absolute_difference_as_percent_of_the_mean_size": 20.1, "mean_absolute_difference_in_changes_between_members_as_percent_of_their_mean_size": 23.8}, "rev-vdW-DF2 against r²SCAN+rVV10": {"on_each_member's_sign": {"agree": 3, "disagree": 0}, "on_each_pair's_order": {"agree": 2, "disagree": 0, "too_close_to_tell": 1}, "mean_difference": 0.123, "mean_absolute_difference_as_percent_of_the_mean_size": 24.0, "mean_absolute_difference_in_changes_between_members_as_percent_of_their_mean_size": 33.3}, "ωB97M-V against r²SCAN+rVV10": {"on_each_member's_sign": {"agree": 2, "disagree": 0}, "on_each_pair's_order": {"agree": 1, "disagree": 0}, "mean_difference": 0.04, "mean_absolute_difference_as_percent_of_the_mean_size": 8.1, "mean_absolute_difference_in_changes_between_members_as_percent_of_their_mean_size": 28.6}, "CCSD(T) on a cluster against r²SCAN+rVV10": {"on_each_member's_sign": {"agree": 3, "disagree": 0}, "on_each_pair's_order": {"agree": 3, "disagree": 0}, "mean_difference": 0.0567, "mean_absolute_difference_as_percent_of_the_mean_size": 11.0, "mean_absolute_difference_in_changes_between_members_as_percent_of_their_mean_size": 9.5}, "RPBE against r²SCAN+rVV10": {"on_each_member's_sign": {"agree": 2, "disagree": 1}, "on_each_pair's_order": {"agree": 2, "disagree": 0, "too_close_to_tell": 1}, "mean_difference": 0.523, "mean_absolute_difference_as_percent_of_the_mean_size": 101.9, "mean_absolute_difference_in_changes_between_members_as_percent_of_their_mean_size": 47.6}}}, {"quantity": "the adsorption energy, in eV", "methods_and_checks": ["Plane-wave PAW DFT on slabs in the DFT code, with no zero-point terms. A learned potential proposed the structures, r²SCAN+rVV10 converged them, and any other method is a single point on those. This sort of step missed our check against measurements. Against 3 measured activation energies of hydrides' and HCl's sticking on Si(001) and Ge(001), with zero-point terms added and the lowest of our mechanisms for each, r²SCAN+rVV10 was off by 0.33 eV on average (98% of their mean size), and too low in each. On the same structures the error was 0.26 eV (77%) in HSE06-D3(BJ), 0.21 eV (62%) in rev-vdW-DF2, 0.19 eV (57%) in RPBE. An apparent activation energy of sticking is only a rough measure of the saddle's energy from the gas. RPBE has no dispersion term, so can put a state that dispersion binds, as it does a large adsorbed molecule, far too high. The methods' agreement is therefore also counted without it. A value “on a cluster” is a hybrid's on the slab, corrected to the named method on a cluster that is cut from it, and so isn't independent of that hybrid's."], "members": [{"member": "at the two atoms of one dimer (bare Ge and bare Ge)", "r²SCAN+rVV10": -0.51, "CCSD(T) on a cluster": -0.5, "HSE06-D3(BJ)": -0.61, "rev-vdW-DF2": -0.43, "RPBE": -0.04, "ωB97M-V": -0.54}, {"member": "at the two atoms of one dimer (bare Si and bare Ge)", "r²SCAN+rVV10": -0.65, "CCSD(T) on a cluster": -0.67, "HSE06-D3(BJ)": -0.81, "rev-vdW-DF2": -0.57, "RPBE": 0.07, "ωB97M-V": -0.72}, {"member": "at the two atoms of one dimer (bare Si and bare Si)", "note": "Its own record lists a doubt.", "r²SCAN+rVV10": -0.55, "CCSD(T) on a cluster": -0.52, "HSE06-D3(BJ)": -0.68, "rev-vdW-DF2": -0.49, "RPBE": -0.1, "ωB97M-V on a cluster": -0.6}], "agreement": {"margin": 0.03, "all methods but CCSD(T) on a cluster and RPBE and ωB97M-V on a cluster": {"on_each_member's_sign": {"agree": 3, "disagree": 0}, "on_each_pair's_order": {"agree": 3, "disagree": 0}}, "all methods": {"on_each_member's_sign": {"agree": 2, "disagree": 1}, "on_each_pair's_order": {"agree": 0, "disagree": 2, "too_close_to_tell": 1}}, "HSE06-D3(BJ) against r²SCAN+rVV10": {"on_each_member's_sign": {"agree": 3, "disagree": 0}, "on_each_pair's_order": {"agree": 3, "disagree": 0}, "mean_difference": -0.13, "mean_absolute_difference_as_percent_of_the_mean_size": 22.8, "mean_absolute_difference_in_changes_between_members_as_percent_of_their_mean_size": 42.9}, "rev-vdW-DF2 against r²SCAN+rVV10": {"on_each_member's_sign": {"agree": 3, "disagree": 0}, "on_each_pair's_order": {"agree": 3, "disagree": 0}, "mean_difference": 0.0733, "mean_absolute_difference_as_percent_of_the_mean_size": 12.9, "mean_absolute_difference_in_changes_between_members_as_percent_of_their_mean_size": 14.3}, "ωB97M-V against r²SCAN+rVV10": {"on_each_member's_sign": {"agree": 2, "disagree": 0}, "on_each_pair's_order": {"agree": 1, "disagree": 0}, "mean_difference": -0.05, "mean_absolute_difference_as_percent_of_the_mean_size": 8.6, "mean_absolute_difference_in_changes_between_members_as_percent_of_their_mean_size": 28.6}, "CCSD(T) on a cluster against r²SCAN+rVV10": {"on_each_member's_sign": {"agree": 3, "disagree": 0}, "on_each_pair's_order": {"agree": 2, "disagree": 0, "too_close_to_tell": 1}, "mean_difference": 0.00667, "mean_absolute_difference_as_percent_of_the_mean_size": 3.5, "mean_absolute_difference_in_changes_between_members_as_percent_of_their_mean_size": 35.7}, "RPBE against r²SCAN+rVV10": {"on_each_member's_sign": {"agree": 2, "disagree": 1}, "on_each_pair's_order": {"agree": 1, "disagree": 2}, "mean_difference": 0.547, "mean_absolute_difference_as_percent_of_the_mean_size": 95.9, "mean_absolute_difference_in_changes_between_members_as_percent_of_their_mean_size": 192.9}}}, {"quantity": "the reaction energy, in eV", "methods_and_checks": ["Plane-wave PAW DFT on slabs in the DFT code, with no zero-point terms. A learned potential proposed the structures, r²SCAN+rVV10 converged them, and any other method is a single point on those. This sort of step missed our check against measurements. Against 3 measured activation energies of hydrides' and HCl's sticking on Si(001) and Ge(001), with zero-point terms added and the lowest of our mechanisms for each, r²SCAN+rVV10 was off by 0.33 eV on average (98% of their mean size), and too low in each. On the same structures the error was 0.26 eV (77%) in HSE06-D3(BJ), 0.21 eV (62%) in rev-vdW-DF2, 0.19 eV (57%) in RPBE. An apparent activation energy of sticking is only a rough measure of the saddle's energy from the gas. RPBE has no dispersion term, so can put a state that dispersion binds, as it does a large adsorbed molecule, far too high. The methods' agreement is therefore also counted without it. A value “on a cluster” is a hybrid's on the slab, corrected to the named method on a cluster that is cut from it, and so isn't independent of that hybrid's."], "members": [{"member": "at the two atoms of one dimer (bare Ge and bare Ge)", "r²SCAN+rVV10": -2.2, "CCSD(T) on a cluster": -2.31, "HSE06-D3(BJ)": -2.32, "rev-vdW-DF2": -1.87, "RPBE": -1.44, "ωB97M-V": -2.31}, {"member": "at the two atoms of one dimer (bare Si and bare Ge)", "r²SCAN+rVV10": -2.5, "CCSD(T) on a cluster": -2.63, "HSE06-D3(BJ)": -2.62, "rev-vdW-DF2": -2.22, "RPBE": -1.78, "ωB97M-V": -2.62}, {"member": "at the two atoms of one dimer (bare Si and bare Si)", "note": "Its own record lists a doubt.", "r²SCAN+rVV10": -2.71, "CCSD(T) on a cluster": -2.76, "HSE06-D3(BJ)": -2.82, "rev-vdW-DF2": -2.48, "RPBE": -2.07, "ωB97M-V on a cluster": -2.79}], "agreement": {"margin": 0.03, "all methods but CCSD(T) on a cluster and RPBE and ωB97M-V on a cluster": {"on_each_member's_sign": {"agree": 3, "disagree": 0}, "on_each_pair's_order": {"agree": 3, "disagree": 0}}, "all methods": {"on_each_member's_sign": {"agree": 3, "disagree": 0}, "on_each_pair's_order": {"agree": 3, "disagree": 0}}, "HSE06-D3(BJ) against r²SCAN+rVV10": {"on_each_member's_sign": {"agree": 3, "disagree": 0}, "on_each_pair's_order": {"agree": 3, "disagree": 0}, "mean_difference": -0.117, "mean_absolute_difference_as_percent_of_the_mean_size": 4.7, "mean_absolute_difference_in_changes_between_members_as_percent_of_their_mean_size": 2.0}, "rev-vdW-DF2 against r²SCAN+rVV10": {"on_each_member's_sign": {"agree": 3, "disagree": 0}, "on_each_pair's_order": {"agree": 3, "disagree": 0}, "mean_difference": 0.28, "mean_absolute_difference_as_percent_of_the_mean_size": 11.3, "mean_absolute_difference_in_changes_between_members_as_percent_of_their_mean_size": 19.6}, "ωB97M-V against r²SCAN+rVV10": {"on_each_member's_sign": {"agree": 2, "disagree": 0}, "on_each_pair's_order": {"agree": 1, "disagree": 0}, "mean_difference": -0.115, "mean_absolute_difference_as_percent_of_the_mean_size": 4.9, "mean_absolute_difference_in_changes_between_members_as_percent_of_their_mean_size": 3.3}, "CCSD(T) on a cluster against r²SCAN+rVV10": {"on_each_member's_sign": {"agree": 3, "disagree": 0}, "on_each_pair's_order": {"agree": 3, "disagree": 0}, "mean_difference": -0.0967, "mean_absolute_difference_as_percent_of_the_mean_size": 3.9, "mean_absolute_difference_in_changes_between_members_as_percent_of_their_mean_size": 15.7}, "RPBE against r²SCAN+rVV10": {"on_each_member's_sign": {"agree": 3, "disagree": 0}, "on_each_pair's_order": {"agree": 3, "disagree": 0}, "mean_difference": 0.707, "mean_absolute_difference_as_percent_of_the_mean_size": 28.6, "mean_absolute_difference_in_changes_between_members_as_percent_of_their_mean_size": 23.5}}}]}